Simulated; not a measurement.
{"formula": "LiAg2LaCl6", "space_group": "R3", "property": "relaxed structure and formation energy", "method": {"name": "r²SCAN+rVV10", "program": "dft"}, "notes": ["The hull is built from a list of measured and predicted phases of these elements, in the same method. Most of those were relaxed by a learned potential and then loosely by DFT, which in a few left the potential's cell as it was.", "In our tests the cohesive energies of 22 transition metals missed by 0.4 eV per atom on average, and a compound carries its elements' errors in proportion.", "A label such as Ag1 counts that element's sites, in the structure's order.", "The formation energy is relative to bcc Li, fcc Ag, double hcp La and Cl₂ molecules.", "Our list of phases has no other structure of this formula, so none was compared.", "r²SCAN+rVV10 puts Cu's and Ag's filled d levels too high, so such a compound's gap is typically 1 to 2 eV too narrow, and can close."], "caution": "Some of these results are doubtful; see the notes after them.", "structure": {"cell": {"a": 6.76, "c": 18.52}, "sites": [["Li", "3a", 0, 0, 0], ["Ag", "3a", 0, 0, 0.2011], ["Ag", "3a", 0, 0, 0.6947], ["La", "3a", 0, 0, 0.5], ["Cl", "9b", 0.0016, 0.3003, 0.0889], ["Cl", "9b", 0.0227, 0.6873, 0.5952]], "relaxed_in": "r²SCAN+rVV10", "before_relaxation": {"source": "a calculated one from the Alexandria database", "space_group": "R3", "cell": {"a": 6.947, "c": 18.663}, "sites": [["Li", "3a", 0, 0, 0], ["Ag", "3a", 0, 0, 0.2149], ["Ag", "3a", 0, 0, 0.7519], ["La", "3a", 0, 0, 0.5082], ["Cl", "9b", 0.0202, 0.3103, 0.0901], ["Cl", "9b", 0.029, 0.687, 0.5937]]}}, "values": {"formation_energy_eV_per_atom": -1.767, "energy_above_hull_meV_per_atom": 75, "cohesive_energy_eV_per_atom": 3.77, "band_gap_eV": 3.33, "gap_is_direct": true, "least_direct_gap_eV": 3.33, "density_g_per_cm3": 3.9, "volume_Å3_per_atom": 24.43, "magnetic_order": "none", "dimensions_of_bonding": 3, "is_polar": true, "nearest_neighbours_Å": {"Li–Cl": 2.54, "Ag–Cl": 2.64, "La–Cl": 2.77}, "neighbours": {"Li": "6 Cl (3 at 2.54 and 3 at 2.61 Å) [LiCl₆ octahedron, angles 84 to 95°]", "Ag1": "6 Cl (3 at 2.65 and 3 at 2.90 Å) [AgCl₆ octahedron, angles 74 to 103°]", "Ag2": "6 Cl (3 at 2.64 and 3 at 2.87 Å) [AgCl₆ octahedron, angles 81 to 103°]", "La": "6 Cl (3 at 2.77 and 3 at 2.82 Å) [LaCl₆ octahedron, angles 85 to 95°]", "Cl1": "1 Li at 2.61 Å, 2 Ag at 2.64 and 2.90 Å and 1 La at 2.77 Å", "Cl2": "1 Li at 2.54 Å, 2 Ag at 2.65 and 2.87 Å and 1 La at 2.82 Å"}, "shortest_distances_of_other_pairs_Å": {"Ag–La": 3.61, "Li–Ag": 3.72}, "lowest_mixture_of_other_formulas": [{"formula": "AgCl", "space_group": "Fm-3m", "share_of_atoms": 0.4, "formation_energy_eV_per_atom": -0.673, "structure_is_from": "the Materials Project"}, {"formula": "LaCl3", "space_group": "P6_3/m", "share_of_atoms": 0.4, "formation_energy_eV_per_atom": -2.871, "structure_is_from": "the Materials Project"}, {"formula": "LiCl", "space_group": "Fm-3m", "share_of_atoms": 0.2, "formation_energy_eV_per_atom": -2.126, "structure_is_from": "the Materials Project"}], "energy_above_that_mixture_meV_per_atom": 75}, "notes_on_the_results": {"notes": ["DFT reaches this structure both by itself and after a learned potential has taken the relaxation's first steps. No distortion of lower symmetry was looked for, except any that an order of spins or orbitals brings, so the crystal may be unstable against one.", "The crystal's relaxation moved far from the starting structure.", "Through its 6 Cl, Li shares a face with 1 Ag, edges with 3 Ag, and corners with 3 Ag and 6 La. Through its 6 Cl, Ag1 shares a face with 1 Li, edges with 3 La, and corners with 3 Li and 6 Ag (Ag–Cl–Ag 125 to 131°). Through its 6 Cl, Ag2 shares a face with 1 La, edges with 3 Li, and corners with 6 Ag (Ag–Cl–Ag 125 to 131°) and 3 La. Through its 6 Cl, La shares a face with 1 Ag, edges with 3 Ag, and corners with 6 Li and 3 Ag.", "No moments survive from a start with parallel spins.", "The band gap is direct, at Γ."], "on_the_method": {"known_error": "On compounds with a large volume per atom in our tests, it missed measured formation enthalpies by 0.06 eV per atom and volumes by 1.7% on average. Its competing phases and elements may have used any of our builds. Put on one zero, their energies agreed within 0.13 meV per atom in nine of ten, but about one magnetic run in fifty ended in another state."}}, "run_times": {"relaxation_and_ground_state": ["The learned potential PET-MAD, first guess at the structure, which DFT may not use (10 atoms): 12 s on 4 vCPUs (AMD EPYC).", "r²SCAN+rVV10 single point, 3 runs (10 atoms): from 20 s (50 k-points, spin-polarised) to 29 s (196 k-points) on 4 vCPUs (Intel Xeon), summing to 69 s.", "r²SCAN+rVV10 relaxation (10 atoms, 50 k-points, 6 steps): 11 s on 16 vCPUs (Intel Xeon).", "r²SCAN+rVV10 relaxation (10 atoms, 3×3×3 k-mesh, 8 steps): 27 s on 4 vCPUs (Intel Xeon).", "r²SCAN+rVV10 single point with band energies, 2 runs (10 atoms, 50 k-points): 14 s (bands at 10 k-points) and 23 s (bands at 40 k-points) on 4 vCPUs (Intel Xeon).", "Together these used 13 vCPU-minutes."]}}